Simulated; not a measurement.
{"formula": "Nb2P4O15", "space_group": "P2_1", "property": "point defect", "of": {"defect": "Mo on Nb's site", "site": ["Nb", "2a", 0.2158, 0.9766, 0.8975]}, "method": {"name": "r²SCAN supercell at one k-point, searched from several starting structures in PBEsol, relaxed in VASP, given its energies by single points in our DFT code, corrected for its size, and set against HSE06's band edges", "program": "VASP 6.6.1 for the supercells' structures, with our DFT code for their energies, our DFT code for the band edges and the permittivity, our DFT code for the search for higher spins, and pydefect 0.10.1 for the correction", "known_error": "Twenty donors' levels were 0.15 eV from measured ones on average, but the seven deeper than 0.1 eV were 0.4 off and the worst 1.4; formation energies were 0.5 eV off for Schottky and Frenkel pairs, nearly all in halides, and a like calculation of neutral oxygen vacancies was 0.8 eV off. All those tests but the oxygen vacancies' had VASP's energies for the supercells, and not our DFT code's. For those energies the cells weren't relaxed again in our DFT code, which would usually change the energies only slightly. A capture's relaxation and emission peak are more sensitive to that."}, "notes": ["Where Mo has a partly filled d or f shell, its levels are less sure, since r²SCAN misplaces such a shell.", "The remaining notes are on the crystal's structure and ground state.", "In a wide-gap oxide of Ti, V, Nb, Ta, Mo or W, the gap in r²SCAN is typically 0 to 15% below the measured edge of absorption, by our tests."], "caution": "Some of these results are doubtful; see the notes after them.", "values": {"host_band_gap_eV": 5.34, "stable_charges": [1, 0, -1], "transition_levels": [{"charges": "+1/0", "above_valence_band_eV": 2.77, "below_conduction_band_eV": 2.57}, {"charges": "0/-1", "above_valence_band_eV": 5.24, "below_conduction_band_eV": 0.11}], "formation_energy_with_fermi_level_at_valence_band_top_eV": {"+1": -2.93, "0": -0.16, "-1": 5.07}, "formation_energy_with_fermi_level_in_mid_gap_eV": -0.26, "growth_for_these_energies": {"favours_the_defect": "most", "chemical_potentials_from_elements_at_0_K_eV": {"Mo": -4.76, "Nb": -7.79}, "in_equilibrium_with": ["the phases into which the crystal would decompose, in its place", "solid P₂O₅ from the Materials Project", "solid Nb₅O₂(PO₄)₇", "solid Mo₂P₄O₁₅ from the Materials Project"]}, "unpaired_electrons": {"+1": 0, "0": 1, "-1": null}, "capture_of_a_carrier": {"charge_before": 0, "captures": "hole", "zero_phonon_line_eV": 2.77, "relaxation_energy_eV": 0.98, "mean_phonon_energy_meV": 110, "huang_rhys_factor": 8.9, "classical_barrier_to_nonradiative_capture_eV": 0.82, "emission_peak_if_radiative_eV": 1.79, "emission_width_at_300_K_eV": 0.78}}, "structure": {"cell": {"a": 8.435, "b": 6.649, "c": 10.951, "beta": 105.79}, "sites": [["Nb", "2a", 0.1961, 0, 0.4017], ["Nb", "2a", 0.2158, 0.9766, 0.8975], ["P", "2a", 0.1732, 0.6731, 0.1432], ["P", "2a", 0.1901, 0.2971, 0.6577], ["P", "2a", 0.413, 0.6149, 0.6113], ["P", "2a", 0.4163, 0.3512, 0.1456], ["O", "2a", 0.0153, 0.5566, 0.094], ["O", "2a", 0.0355, 0.4152, 0.5983], ["O", "2a", 0.1606, 0.2149, 0.3159], ["O", "2a", 0.1707, 0.809, 0.7769], ["O", "2a", 0.1735, 0.809, 0.2534], ["O", "2a", 0.1993, 0.2271, 0.7909], ["O", "2a", 0.2193, 0.1273, 0.5739], ["O", "2a", 0.2218, 0.7826, 0.0376], ["O", "2a", 0.2815, 0.7108, 0.5113], ["O", "2a", 0.3089, 0.1986, 0.0661], ["O", "2a", 0.319, 0.5193, 0.1975], ["O", "2a", 0.3451, 0.4425, 0.6823], ["O", "2a", 0.4463, 0.0215, 0.4294], ["O", "2a", 0.464, 0.957, 0.9143], ["O", "2a", 0.4818, 0.7692, 0.7213]], "relaxed_in": "r²SCAN", "starting_structure": "a calculated one from the Materials Project"}, "ground_state": {"method": "r²SCAN", "program": "our DFT code", "energy_above_hull_meV_per_atom": 15, "magnetic_order": "none"}, "notes_on_the_results": {"notes": ["Its formation energy is below zero at every Fermi level, so either the crystal takes up this defect in bulk, or a competing phase that would limit it isn't listed.", "Charges from +1 to −1 were calculated, in a supercell of 84 atoms whose images lie 10.7 Å apart. There, at one mean-value k-point, away from Γ, VASP relaxed twelve defect structures with PBEsol, and then, with r²SCAN, the best at each charge that the defect held. A relaxation stops, often at its first step in the second functional, once it is predicted to gain under 4 meV more in the first or 8 meV in the second, and that gain is counted. One that runs out of steps may have up to 50 meV left. The size correction (after Kumagai and Oba) uses a static permittivity of 6.6 to 8.3 by axis. Of three sites it is on the one that is lowest at a charge of +1, by 0.08 and 0.08 eV in PBEsol. Its other charges were started only there, and on another site its levels may differ. Of the four sites that Nb has, only three were calculated.", "Aligned by the mean electrostatic potential, HSE06's valence-band top lies 0.81 eV below r²SCAN's, and its conduction-band bottom 0.46 eV above r²SCAN's, whose gap is 4.08 eV with the supercell's settings. Unless it is said below, a deep level stays put while those edges move, so its depth changes by that edge's shift.", "The formation energies and levels are from single points in our DFT code with r²SCAN, at the same k-point, on the structures that VASP relaxed: the perfect cell's and the defect's at charges of +1, 0 and −1. The elements' energies are our DFT code's too, as the chemical potentials are. The structures, the spins, the orbitals that decide which states count and the relaxation that follows a capture are VASP's. So are r²SCAN's own gap and band edges above, and the energy by which the perfect crystal traps a carrier, which therefore compares only roughly with the energies here.", "At a charge of +1, it has 5 O at 1.65 to 1.97 Å, where Nb had 5 O at 1.69 to 2.06 Å. At a charge of 0, with one unpaired electron and 81% of the atoms' spin on one Mo, it has 5 O at 1.64 to 2.07 Å, where Nb had 5 O at 1.69 to 2.06 Å. At a charge of −1, it has 5 O at 1.65 to 2.12 Å, where Nb had 5 O at 1.69 to 2.06 Å.", "These energies put the crystal 15 meV per atom above its competing phases of other formulas, which is within the functional's error, so it is taken as level with them, which narrows the chemical potentials' range or fixes them.", "Where a closed shell's last filled and first empty orbitals lay close in energy and were at least partly localised, our DFT code relaxed it in r²SCAN both without spin and as a triplet. For the charge of −1, where they lay 0.08 eV apart, the triplet puts an electron into the conduction band, and so isn't counted as a state of the defect; its total energy is 0.10 eV lower than the closed shell's. With the true, wider gap the defect might hold such a triplet, so the spin at −1 is unsure in r²SCAN. No state with opposed spins and no net moment was sought.", "At a charge of 0 the defect can capture a hole from the valence-band top, which frees 2.77 eV. The atoms then move, by 1.6 amu^½ Å in mass-weighted distance, and give 0.98 eV to phonons, so the emission peaks at 1.79 eV. Of that relaxation, 0.39 eV is the correction for the cell's size, mostly for the ions' polarisation beyond it. The motion and its forces are only those within the cell. By the forces that set off that motion, the phonons' mean energy is 110 meV, and so the Huang–Rhys factor is 8.9. That makes the band 0.77 eV wide at half its height in the cold, and 0.78 eV at 300 K. The two states' parabolas cross 0.82 eV up, which is the classical barrier to capture without light. Any error in HSE06's gap passes into these energies. Stiff modes rule the phonons' mean energy, so the Huang–Rhys factor is a lower bound. This isn't the light of a transition within Mo's own d or f shells, which wasn't calculated. The hole is taken from its band's edge, though by this method it first traps itself in this crystal, by 1.08 eV, which would lower the zero-phonon line by as much. In our tests in GaN, this method's emission peaks were 0.15 to 0.9 eV too low.", "O₂ is taken as no richer than at 1000 K and 1 bar, and all else is at 0 K. With the Fermi level less than 2.93 eV above the valence-band top, or less than 0.27 eV below the conduction-band bottom, its energy is below zero, so it would form until it had pushed the Fermi level back.", "The level (0/−1) lies inside r²SCAN's own conduction band, and would leave the gap if it moved with that edge to HSE06's. The level (0/−1) lies so near the conduction-band bottom that the charge −1 may not be stable. By this method, the last electron at a charge of −1 is bound hardly more deeply, if at all, than one that traps itself in the perfect crystal, which gains 0.84 eV with its self-interaction avoided. So it may belong or pass to the host, and that charge may not be stable. Each charge's spin was chosen at a k-point that splits degenerate levels, and in PBEsol unless another came close there or a triplet was run as above, so a higher one may be the true one. Only the nearest neighbours are listed, so longer bonds may be left out. In such a compound of Nb, HSE06's gap may be too wide as well as too narrow, and the levels' depths err with it. The edges' error also passes into the formation energies of charged states, and of those with a shallow or localised carrier.", "The remaining notes are on the crystal's structure and ground state.", "The crystal's relaxation began in space group P1 with 42 atoms in the primitive cell, and ended within 0.03 Å of the higher symmetry of space group P2_1."]}, "run_times": {"this_property": ["Our DFT code, r²SCAN single point, 2 runs (42 atoms): 22 s (18 k-points) and 73 s (72 k-points) on 16 vCPUs (Intel Xeon).", "Our DFT code, HSE06 single point with band energies (42 atoms, 12 k-points, bands at 1 k-point): 7.6 min on 16 vCPUs (Intel Xeon).", "Our DFT code, r²SCAN single point with band energies (42 atoms, 45 k-points, bands at 4 k-points): 46 s on 16 vCPUs (Intel Xeon).", "Our DFT code, r²SCAN DFPT Γ-point phonons, permittivity and Born charges with their ground state (42 atoms, 18 k-points, further k-points of its own for the field's response): 4.5 min on 16 vCPUs (AMD EPYC).", "pydefect, finite-size charge corrections, 15 runs: 2 to 3 s each on 4 vCPUs (AMD EPYC), summing to 32 s.", "Our DFT code, r²SCAN relaxation of a supercell's atoms, to compare its spins, 2 runs (84 atoms, 1 k-point, 4 steps): 3.8 min and 9.8 min (spin-polarised) on 4 vCPUs (Intel Xeon).", "Our DFT code, r²SCAN single point, 4 runs (84 atoms, 1 k-point): from 44 s (spin-polarised) to 91 s (charged cell) on 4 vCPUs (Intel Xeon), summing to 4.2 min.", "Its runs, timed or not, include those on the perfect crystal, and any on an element, but not those behind its hull of competing phases."]}}